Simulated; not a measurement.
{"formula": "Fr2HgF6", "space_group": "Fm-3m", "property": "electric field gradients and quadrupole couplings", "method": {"name": "r²SCAN", "program": "dft", "known_error": "In our tests on 74 crystals, none a known magnet or with a U, 83 quadrupole couplings lay typically 10% from the measured ones, but small ones can be far off, and in four salts with nearly degenerate d orbitals Fe's Mössbauer splittings were mostly 1.6 to 3 times too large."}, "notes": ["The gradients are for atoms at rest. Vzz is the tensor's principal value of largest size.", "Spin–orbit coupling is left out, which can move the gradients at and beside Hg. In our tests it moved some heavy elements' by next to nothing, and Bi's in Bi₂Se₃ by over half.", "The gradients are those of the magnetic state, whose order, uneven filling of the orbitals or slight distortion can give a site a gradient or an asymmetry that the structure's symmetry forbids. Where it makes a site's atoms differ, the largest is given.", "The remaining notes are on the crystal's structure and ground state.", "Nearly all the compounds of Fr from which the hull is built are copies of like elements' compounds, so a missing competing phase is likelier than usual.", "The gap of a halide in r²SCAN is typically 25 to 35% too narrow, by our tests.", "r²SCAN can choose the wrong magnetic order, or give one to a crystal that really has none."], "values": {"sites": {"Fr": {"Vzz_1e21_V_per_m2": 0.0}, "Hg": {"Vzz_1e21_V_per_m2": null}, "F": {"Vzz_1e21_V_per_m2": 20.3, "asymmetry": 0.0, "Vzz_axis": "along ⟨100⟩ (towards a neighbouring Hg)"}}}, "structure": {"cell": {"a": 9.336}, "sites": [["Fr", "8c", 0.25, 0.25, 0.25], ["Hg", "4a", 0, 0, 0], ["F", "24e", 0.2226, 0, 0]], "relaxed_in": "r²SCAN", "starting_structure": "a guess, made by putting other elements into another crystal's structure, with its cell estimated from like compounds, by learned potentials and a fit to DFT's volumes"}, "ground_state": {"method": "r²SCAN", "program": "dft", "energy_above_hull_meV_per_atom": 0, "magnetic_order": "antiferromagnetic"}, "notes_on_the_results": {"notes": ["In 10²¹ V/m², Vzz comes out as +0.01 (asymmetry 0.00) at Hg. That isn't given as a value, since this run lacks the harder PAW data that we use for that element.", "Among the atoms of F, Vzz lies along 3 different directions.", "By Löwdin's projections, F's p orbital along the axis of Vzz holds 1.66 electrons, and the two across it 1.98 each on average. These counts move charge from anions to cations, so they compare only between sites with like neighbours, and to about 0.03 electron. In our tests such counts followed large changes of a gradient, but not always those of about 10%."]}, "run_times": {"this_property": ["r²SCAN single point with electric field gradients (18 atoms, 108 k-points, spin-polarised): 16 s on 16 vCPUs (Intel Xeon).", "r²SCAN single point (18 atoms, 108 k-points, spin-polarised): 22 s on 16 vCPUs (Intel Xeon).", "Together these used 10 vCPU-minutes."]}}